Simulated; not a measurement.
{"material": "Li(110) on MoN(10−11) (δ-MoN structure)", "family": "metal films on ceramics with which they would react", "design": {"metal": "Li(110)", "substrate": "MoN(10-11)"}, "interface": "Li(110) on MoN(10−11) (δ-MoN structure)", "metal_structure": "bcc", "model": "A clean film on a clean face, at 0 K. It is strained to a common cell with at least six of its atoms to a layer, and never to a smaller one or a multiple of that, even where the two lattices match, so it usually meets the face at many different sites. The work of adhesion is the work to part them, or twice the metal's surface energy if that is less. The contact angle follows from it by the Young–Dupré equation.", "method": "r²SCAN+rVV10 with PAW at 450 eV, in the DFT code. The learned potential PET-MAD searched for the face's reconstruction and the film's placing, and DFT relaxed the lowest that it found, with the ceramic's lower half held and the film's outer layers rigid. There is no dipole correction. Each material's crystal and surface energy, and an insulator's band edges, were calculated once beforehand, and aren't among this design's timed runs.", "check_against_measurements": {"summary": "This method failed its check. On 45 pairs that would react, changes in the work of adhesion were 1.3 J/m² from those of liquid drops, mostly read at second hand, where 0.45 was allowed and predicting none gives 0.94. Under half of the large changes had the right sign. The drops' works were divided by 0.78, for temperature. A real drop lies on the products of its reaction, while this film lies on the unreacted crystal. The angle was not scored, and the height and any barrier are unchecked.", "properties": {}}, "caution": "Some of these results are doubtful; see the notes after them.", "work_of_adhesion_J_per_m2": 1.1, "work_to_part_J_per_m2": 2.5, "work_to_part_before_sides_relax_J_per_m2": 2.84, "work_to_part_by_PET_MAD_J_per_m2": 2.28, "given_back_as_sides_relax_J_per_m2": {"film": 0.28, "ceramic": 0.06}, "contact_angle_degrees": 0, "metal_surface_energy_J_per_m2": 0.55, "ceramic_surface_energy_mean_of_both_faces_J_per_m2": 2.66, "first_layer_above_highest_ceramic_atom_angstrom": 1.27, "first_layer_to_nearest_ceramic_atom": {"Li–N": {"least_angstrom": 2.01, "mean_angstrom": 2.1, "film_atoms": 10, "film_atoms_near_the_least": 10, "near_means_within_angstrom": 0.35}, "Li–Mo": {"least_angstrom": 2.61, "mean_angstrom": 2.67, "film_atoms": 10, "film_atoms_near_the_least": 10, "near_means_within_angstrom": 0.35}}, "in_the_top_angstrom_of_a_cell_of_the_bare_face": "4 N and 4 Mo", "area_angstrom2": 85.9, "film_principal_strains": [0.068, -0.058], "angle_as_laid_between_film_shortest_in_plane_bond_and_face_shortest_repeat_degrees": 0.0, "k_mesh": [5, 2, 1], "crystals": ["MoN is indexed in P63mc, with a = 5.723 Å, c = 5.630 Å, as DFT relaxed it. It started from the Crystallography Open Database's entry 1532798, which PET-MAD relaxed first."], "structure_relaxed_by_PET_MAD": {"cell_angstrom": [[-2.04, 5.347, 0.0], [-14.016, -5.347, 0.0], [0.0, 0.0, 29.713]], "elements": ["N", "N", "N", "N", "Mo", "Mo", "Mo", "Mo", "Mo", "Mo", "Mo", "Mo", "N", "N", "N", "N", "N", "N", "N", "N", "Mo", "Mo", "Mo", "Mo", "Mo", "Mo", "Mo", "Mo", "N", "N", "N", "N", "N", "N", "N", "N", "Mo", "Mo", "Mo", "Mo", "Mo", "Mo", "Mo", "Mo", "N", "N", "N", "N", "N", "N", "N", "N", "Mo", "Mo", "Mo", "Mo", "Mo", "Mo", "Mo", "Mo", "N", "N", "N", "N", "N", "N", "N", "N", "Mo", "Mo", "Mo", "Mo", "Mo", "Mo", "Mo", "Mo", "N", "N", "N", "N", "N", "N", "N", "N", "Mo", "Mo", "Mo", "Mo", "Mo", "Mo", "Mo", "Mo", "N", "N", "N", "N", "Li", "Li", "Li", "Li", "Li", "Li", "Li", "Li", "Li", "Li", "Li", "Li", "Li", "Li", "Li", "Li", "Li", "Li", "Li", "Li", "Li", "Li", "Li", "Li", "Li", "Li", "Li", "Li", "Li", "Li", "Li", "Li", "Li", "Li", "Li", "Li", "Li", "Li", "Li", "Li"], "positions_angstrom": [[-5.031, 4.206, 5.5], [-11.019, -1.142, 5.5], [-4.025, 1.526, 5.52], [-12.053, 1.526, 5.52], [-1.941, 2.321, 5.948], [-9.969, 2.321, 5.948], [-4.831, -0.323, 5.96], [-12.859, -0.323, 5.96], [-5.856, 2.369, 5.959], [-11.844, -2.978, 5.959], [-2.977, 4.99, 5.964], [-8.965, -0.358, 5.964], [-6.966, 0.403, 6.04], [-14.994, 0.403, 6.04], [-5.957, -2.271, 6.036], [-13.986, -2.271, 6.036], [-1.997, 0.79, 7.403], [-10.025, 0.79, 7.403], [-3.0, 3.429, 7.4], [-8.989, -1.918, 7.4], [-5.073, 4.184, 7.582], [-11.061, -1.164, 7.582], [-7.022, -1.127, 7.509], [-15.05, -1.127, 7.509], [-8.029, 1.51, 7.502], [-14.017, -3.837, 7.502], [-4.049, 1.525, 7.6], [-10.037, -3.823, 7.6], [-6.006, 2.297, 8.037], [-11.995, -3.05, 8.037], [-4.983, -0.368, 8.037], [-13.012, -0.368, 8.037], [-8.805, 2.761, 9.15], [-14.794, -2.587, 9.15], [-7.881, 0.061, 9.165], [-13.87, -5.287, 9.165], [-5.819, 0.828, 9.644], [-13.848, 0.828, 9.644], [-2.784, 3.406, 9.602], [-8.772, -1.941, 9.602], [-1.848, 0.952, 9.602], [-9.876, 0.952, 9.602], [-4.758, -1.815, 9.653], [-12.786, -1.815, 9.653], [-2.736, -1.044, 9.768], [-10.764, -1.044, 9.768], [-3.882, 1.582, 9.885], [-9.87, -3.766, 9.885], [-5.91, -0.73, 11.166], [-13.938, -0.731, 11.142], [-6.905, 1.963, 11.159], [-12.896, -3.386, 11.136], [-8.955, 2.671, 11.309], [-14.951, -2.677, 11.305], [-4.929, 2.781, 11.3], [-10.913, -2.567, 11.292], [-3.873, -0.014, 11.299], [-11.898, -0.013, 11.29], [-7.979, 0.065, 11.286], [-13.974, -5.291, 11.282], [-1.917, 0.803, 11.796], [-9.946, 0.804, 11.792], [-2.904, 3.487, 11.785], [-8.888, -1.858, 11.783], [-4.677, 1.279, 12.896], [-10.667, -4.072, 12.893], [-5.72, 3.945, 12.946], [-11.709, -1.404, 12.938], [-3.724, 4.69, 13.484], [-9.717, -0.661, 13.465], [-6.653, 2.032, 13.378], [-12.646, -3.318, 13.336], [-5.676, -0.599, 13.364], [-13.704, -0.607, 13.326], [-2.71, 2.044, 13.481], [-8.704, -3.304, 13.463], [-8.726, 2.795, 13.518], [-14.716, -2.556, 13.505], [-7.726, 0.124, 13.519], [-13.714, -5.229, 13.505], [-3.736, 3.172, 15.043], [-9.756, -2.187, 15.017], [-2.694, 0.505, 15.047], [-10.759, 0.492, 15.04], [-4.854, 1.159, 15.022], [-12.896, 1.145, 14.99], [-0.728, 1.255, 14.958], [-8.8, 1.244, 14.959], [-1.755, 3.922, 14.956], [-7.777, -1.434, 14.958], [-5.927, 3.936, 15.032], [-11.924, -1.424, 14.999], [-5.755, -0.654, 15.554], [-13.79, -0.665, 15.472], [-6.713, 2.042, 15.55], [-12.711, -3.317, 15.47], [-25.973, -0.731, 16.576], [-23.075, 0.417, 16.808], [-24.958, -3.388, 16.583], [-22.05, -2.281, 16.811], [-20.694, -0.211, 17.428], [-18.84, 1.972, 16.646], [-21.678, 2.473, 17.339], [-17.828, -0.7, 16.636], [-29.827, -2.194, 16.804], [-30.845, 0.502, 16.803], [-28.322, -0.313, 18.982], [-25.441, 1.065, 19.024], [-27.288, -2.981, 19.003], [-24.388, -1.596, 19.002], [-22.311, 0.557, 19.628], [-19.984, 2.463, 19.468], [-21.278, -2.133, 19.622], [-18.937, -0.206, 19.474], [-16.557, 1.547, 19.116], [-15.55, -1.133, 19.102], [-26.433, -1.077, 21.757], [-24.038, 1.062, 21.757], [-25.413, -3.751, 21.757], [-23.018, -1.612, 21.757], [-20.623, 0.527, 21.757], [-18.227, 2.666, 21.757], [-21.643, 3.201, 21.757], [-17.207, -0.007, 21.757], [-28.828, -3.216, 21.757], [-29.848, -0.542, 21.757], [-28.141, -0.809, 24.214], [-25.746, 1.33, 24.214], [-27.121, -3.483, 24.214], [-24.726, -1.344, 24.214], [-22.33, 0.795, 24.214], [-19.935, 2.934, 24.214], [-21.31, -1.879, 24.214], [-18.915, 0.26, 24.214], [-16.52, 2.399, 24.214], [-15.5, -0.275, 24.214]]}, "structure_relaxed_by_DFT": {"cell_angstrom": [[-2.04, 5.347, 0.0], [-14.016, -5.347, 0.0], [0.0, 0.0, 29.713]], "elements": ["N", "N", "N", "N", "Mo", "Mo", "Mo", "Mo", "Mo", "Mo", "Mo", "Mo", "N", "N", "N", "N", "N", "N", "N", "N", "Mo", "Mo", "Mo", "Mo", "Mo", "Mo", "Mo", "Mo", "N", "N", "N", "N", "N", "N", "N", "N", "Mo", "Mo", "Mo", "Mo", "Mo", "Mo", "Mo", "Mo", "N", "N", "N", "N", "N", "N", "N", "N", "Mo", "Mo", "Mo", "Mo", "Mo", "Mo", "Mo", "Mo", "N", "N", "N", "N", "N", "N", "N", "N", "Mo", "Mo", "Mo", "Mo", "Mo", "Mo", "Mo", "Mo", "N", "N", "N", "N", "N", "N", "N", "N", "Mo", "Mo", "Mo", "Mo", "Mo", "Mo", "Mo", "Mo", "N", "N", "N", "N", "Li", "Li", "Li", "Li", "Li", "Li", "Li", "Li", "Li", "Li", "Li", "Li", "Li", "Li", "Li", "Li", "Li", "Li", "Li", "Li", "Li", "Li", "Li", "Li", "Li", "Li", "Li", "Li", "Li", "Li", "Li", "Li", "Li", "Li", "Li", "Li", "Li", "Li", "Li", "Li"], "positions_angstrom": [[-5.031, 4.206, 5.5], [-11.019, -1.142, 5.5], [-4.025, 1.526, 5.52], [-12.053, 1.526, 5.52], [-1.941, 2.321, 5.948], [-9.969, 2.321, 5.948], [-4.831, -0.323, 5.96], [-12.859, -0.323, 5.96], [-5.856, 2.369, 5.959], [-11.844, -2.978, 5.959], [-2.977, 4.99, 5.964], [-8.965, -0.358, 5.964], [-6.966, 0.403, 6.04], [-14.994, 0.403, 6.04], [-5.957, -2.271, 6.036], [-13.986, -2.271, 6.036], [-1.997, 0.79, 7.403], [-10.025, 0.79, 7.403], [-3.0, 3.429, 7.4], [-8.989, -1.918, 7.4], [-5.073, 4.184, 7.582], [-11.061, -1.164, 7.582], [-7.022, -1.127, 7.509], [-15.05, -1.127, 7.509], [-8.029, 1.51, 7.502], [-14.017, -3.837, 7.502], [-4.049, 1.525, 7.6], [-10.037, -3.823, 7.6], [-6.006, 2.297, 8.037], [-11.995, -3.05, 8.037], [-4.983, -0.368, 8.037], [-13.012, -0.368, 8.037], [-8.805, 2.761, 9.15], [-14.794, -2.587, 9.15], [-7.881, 0.061, 9.165], [-13.87, -5.287, 9.165], [-5.819, 0.828, 9.644], [-13.848, 0.828, 9.644], [-2.784, 3.406, 9.602], [-8.772, -1.941, 9.602], [-1.848, 0.952, 9.602], [-9.876, 0.952, 9.602], [-4.758, -1.815, 9.653], [-12.786, -1.815, 9.653], [-2.736, -1.044, 9.768], [-10.764, -1.044, 9.768], [-3.882, 1.582, 9.885], [-9.87, -3.766, 9.885], [-5.908, -0.736, 11.145], [-13.937, -0.738, 11.13], [-6.884, 1.973, 11.149], [-12.876, -3.375, 11.134], [-8.913, 2.647, 11.319], [-14.908, -2.701, 11.32], [-4.923, 2.796, 11.311], [-10.913, -2.55, 11.311], [-3.868, -0.019, 11.306], [-11.896, -0.022, 11.306], [-7.958, 0.095, 11.3], [-13.95, -5.257, 11.303], [-1.908, 0.803, 11.789], [-9.935, 0.805, 11.784], [-2.866, 3.49, 11.772], [-8.85, -1.856, 11.765], [-4.695, 1.274, 12.869], [-10.69, -4.076, 12.877], [-5.738, 3.933, 12.926], [-11.736, -1.421, 12.933], [-3.712, 4.681, 13.432], [-9.705, -0.668, 13.407], [-6.676, 2.008, 13.348], [-12.67, -3.352, 13.327], [-5.678, -0.595, 13.346], [-13.715, -0.596, 13.326], [-2.699, 2.046, 13.448], [-8.692, -3.303, 13.425], [-8.715, 2.791, 13.513], [-14.707, -2.563, 13.503], [-7.718, 0.125, 13.508], [-13.716, -5.228, 13.497], [-3.745, 3.165, 15.002], [-9.756, -2.19, 14.98], [-2.721, 0.484, 14.981], [-10.773, 0.474, 14.955], [-4.879, 1.203, 14.994], [-12.916, 1.2, 14.979], [-0.734, 1.252, 15.007], [-8.807, 1.236, 14.985], [-1.745, 3.918, 14.994], [-7.778, -1.441, 14.975], [-5.897, 3.875, 14.994], [-11.892, -1.487, 14.978], [-5.704, -0.638, 15.518], [-13.745, -0.65, 15.454], [-6.725, 2.026, 15.52], [-12.732, -3.332, 15.458], [-25.996, -0.735, 16.539], [-23.028, 0.41, 16.733], [-24.98, -3.402, 16.548], [-22.006, -2.262, 16.731], [-20.65, -0.201, 17.33], [-18.906, 1.962, 16.577], [-21.671, 2.464, 17.329], [-17.877, -0.718, 16.573], [-29.791, -2.17, 16.768], [-30.813, 0.497, 16.771], [-28.286, -0.24, 18.878], [-25.362, 1.092, 18.824], [-27.279, -2.924, 18.873], [-24.356, -1.582, 18.841], [-22.307, 0.55, 19.499], [-19.848, 2.056, 19.316], [-21.283, -2.119, 19.497], [-18.818, -0.613, 19.313], [-16.705, 1.509, 18.88], [-15.683, -1.162, 18.901], [-26.413, -1.164, 21.578], [-24.017, 0.975, 21.578], [-25.393, -3.838, 21.578], [-22.997, -1.699, 21.578], [-20.602, 0.44, 21.578], [-18.207, 2.579, 21.578], [-21.622, 3.114, 21.578], [-17.187, -0.094, 21.578], [-28.808, -3.303, 21.578], [-29.828, -0.629, 21.578], [-28.12, -0.896, 24.034], [-25.725, 1.243, 24.034], [-27.1, -3.57, 24.034], [-24.705, -1.431, 24.034], [-22.31, 0.708, 24.034], [-19.914, 2.847, 24.034], [-21.29, -1.966, 24.034], [-18.894, 0.173, 24.034], [-16.499, 2.312, 24.034], [-15.479, -0.362, 24.034]]}, "work_of_adhesion_is_capped": "The calculated work to part is larger than the metal's own work of cohesion, so the work of adhesion is the latter. The work to part is the interface's, and a margin of under about 0.1 J/m² doesn't settle which would break first.", "notes_on_the_results": {"warnings": ["The first layer's atoms have moved sideways against one another by 1.0 Å in rms, so that layer has turned or rearranged under the rest of the film, and the results are for that structure. In PET-MAD this placing takes 2.28 J/m² to part, against a median of 2.24 for all 16.", "By PET-MAD's energies of known phases, these two would react, by 0.39 eV an atom. This is their contact before any new phase has grown."]}, "run_times": ["search of a film's placings with PET-MAD (136 atoms): 173 s on 16 vCPUs (AMD EPYC).", "r²SCAN+rVV10 relaxation of a slab, 5 runs (40 to 136 atoms): 51 to 623 s each on 16 vCPUs (Intel Xeon)."]}